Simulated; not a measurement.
{"formula": "Na3Fe2Se4", "space_group": "Pnma", "property": "band gap", "method": {"name": "HSE06, without phonons or spin–orbit coupling", "program": "dft", "known_error": "In our tests on 44 magnetic insulators of 3d metals, HSE06 missed the measured gap, mostly an edge of absorption, by 0.7 eV on average, and was usually too wide."}, "notes": ["HSE06 can open a false gap in a magnetic chalcogenide, pnictide or intermetallic compound of V, Cr, Fe, Co or Ni that is really a metal, or make a real gap far too wide: in one of our tests three times the measured one.", "Coordinates of k are in the reciprocal axes of the conventional cell.", "The remaining notes are on the crystal's structure and ground state.", "r²SCAN can choose the wrong magnetic order, or give one to a crystal that really has none."], "caution": "The crystal's structure or ground state is in some doubt; see the notes after the results.", "structure": {"cell": {"a": 6.939, "b": 10.908, "c": 11.189}, "sites": [["Na", "4c", 0.073, 0.25, 0.2402], ["Na", "8d", 0.037, 0.0851, 0.8547], ["Fe", "8d", 0.0437, 0.1188, 0.5298], ["Se", "4c", 0.3029, 0.25, 0.462], ["Se", "4c", 0.3685, 0.25, 0.8363], ["Se", "8d", 0.1731, 0.5572, 0.6319]], "relaxed_in": "r²SCAN", "starting_structure": "a measured one from the Crystallography Open Database"}, "values": {"band_gap_eV": 2.33, "gap_type": "direct", "valence_top_at": "zone-boundary point k = (0, 0.5, 0)", "conduction_bottom_at": "zone-boundary point k = (0, 0.5, 0)", "least_direct_gap_eV": 2.33}, "ground_state": {"method": "r²SCAN", "program": "dft", "energy_above_hull_meV_per_atom": 0, "band_gap_eV": 1.29, "magnetic_order": "antiferromagnetic"}, "notes_on_the_results": {"notes": ["The valence bands are as high at Γ, to within 0.01 eV.", "The remaining notes are on the crystal's structure and ground state.", "Against the structure on which the magnetic orders were first compared, the lowest one's relaxation strains the crystal by up to 1.5% and shifts atoms by up to 0.15 Å."]}, "run_times": {"this_property": ["HSE06 single point with band energies (36 atoms, 8 k-points, bands at 5 k-points, spin-polarised): 2.7 min on 32 vCPUs (Intel Xeon)."]}}